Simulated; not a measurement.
{"formula": "Er2HfS5", "space_group": "Pnma", "property": "point defect", "of": {"defect": "Pr on Er's site"}, "method": {"name": "r²SCAN supercell at one k-point, searched from several starting structures in PBEsol, corrected for its size, and set against HSE06's band edges, with the 4f electrons of Pr held in the core, as many as Pr³⁺ has", "program": "VASP 6.6.1, with our DFT code for the band edges and the permittivity, and pydefect 0.10.1 for the correction", "known_error": "This sort of defect wasn't checked systematically, but donors' levels deeper than 0.1 eV were 0.4 eV from measured ones on average, and anion vacancies' 0.6 eV; any level at which the 4f shell of Pr gains or loses an electron is missing, and so is any charge that needs one; formation energies were 0.5 eV off for Schottky and Frenkel pairs, nearly all in halides, and a like calculation of neutral oxygen vacancies was 0.8 eV off."}, "notes": ["Charges from +2 to −2 were calculated, in a supercell of 64 atoms whose images lie 10.5 Å apart. There, at one mean-value k-point, away from Γ, VASP relaxed 16 defect structures with PBEsol, and then, with r²SCAN, the best at each charge that the defect held. A relaxation stops, often at its first step in the second functional, once it is predicted to gain under 4 meV more in the first or 8 meV in the second, and that gain is counted. One that runs out of steps may have up to 50 meV left. The size correction (after Kumagai and Oba) uses a static permittivity of 16.8 to 19.1 by axis.", "The 4f electrons of Pr are held in the core, so any band edge, level or trapping that they would bring is left out.", "An electron that might trap itself beside it wasn't sought. Only the nearest neighbours are listed, so longer bonds may be left out.", "The remaining notes are on the crystal's structure and ground state.", "Er is calculated as trivalent, with its 4f electrons held in the core, so their moment and levels are left out. Its PAW file is pslibrary's, regenerated with an added f projector that was set by agreement with VASP.", "The gap in r²SCAN is typically 20 to 30% too narrow, by our tests.", "The ground state's values with spin–orbit coupling are our DFT code's without it, plus the changes that VASP finds in r²SCAN, since our DFT code can't add it with our PAW files that hold 4f electrons in the core."], "structure": {"cell": {"a": 11.498, "b": 7.657, "c": 7.207}, "sites": [["Er", "8d", 0.1793, 0.003, 0.0191], ["Hf", "4c", 0.4951, 0.25, 0.0757], ["S", "4c", 0.2078, 0.25, 0.3081], ["S", "4c", 0.3193, 0.25, 0.8299], ["S", "4c", 0.497, 0.25, 0.4485], ["S", "8d", 0.0956, 0.036, 0.6598]], "relaxed_in": "r²SCAN", "starting_structure": "a calculated one from the Materials Project"}, "values": {"host_band_gap_eV": 2.08, "stable_charges": [0], "transition_levels": [], "formation_energy_with_fermi_level_at_valence_band_top_eV": {"+2": 0.97, "0": 0.04}, "formation_energy_with_fermi_level_in_mid_gap_eV": 0.04, "growth_for_these_energies": {"favours_the_defect": "most", "chemical_potentials_from_elements_at_0_K_eV": {"Pr": -3.08, "Er": -2.96}, "in_equilibrium_with": ["the phases into which the crystal would decompose, in its place", "solid Er₂S₃ (structure by analogy)", "solid PrEr₃S₆ from the Materials Project"]}}, "ground_state": {"method": "r²SCAN", "program": "our DFT code", "energy_above_hull_meV_per_atom": 25, "magnetic_order_without_4f_moments": "none"}, "notes_on_the_results": {"notes": ["Aligned by the mean electrostatic potential, HSE06's valence-band top lies 0.35 eV below r²SCAN's, and its conduction-band bottom 0.12 eV above r²SCAN's, whose gap is 1.60 eV with the supercell's settings. These values leave out spin–orbit coupling, which narrows the ground state's gap by 0.05 eV. The 4f electrons of Er are held in the core, so any band edge, level or trapping that they would bring is left out. Unless it is said below, a deep level stays put while those edges move, so its depth changes by that edge's shift.", "The defect is neutral at every Fermi level, with no level in the gap. No positive state was found to be stable in the gap (though the crossing (+2/0) lies only 0.47 eV inside the valence band).", "At a charge of 0, it has 8 S at 2.86 to 2.98 Å, where Er had 8 S at 2.77 to 2.96 Å.", "These energies put the crystal 25 meV per atom above its competing phases of other formulas, which is within the functional's error, so it is taken as level with them, which narrows the chemical potentials' range or fixes them."]}, "run_times": {"this_property": ["Our DFT code, r²SCAN single point (32 atoms, 18 k-points): 33 s on 4 vCPUs (Intel Xeon).", "Our DFT code, HSE06 single point (32 atoms, 18 k-points): 3.0 min on 32 vCPUs (Intel Xeon).", "Our DFT code, r²SCAN single point with band energies (32 atoms, 32 k-points, bands at 4 k-points): 16 s on 16 vCPUs (AMD EPYC).", "Our DFT code, r²SCAN DFPT Γ-point phonons, permittivity and Born charges with their ground state (32 atoms, 24 k-points, 144-point k-mesh for the field's response in a reduced basis): 31 min on 16 vCPUs (AMD EPYC).", "pydefect, finite-size charge corrections, 14 runs: 2 to 3 s each on 4 vCPUs, summing to 35 s.", "Its runs, timed or not, include those on the perfect crystal, and any on an element, but not those behind its hull of competing phases."]}}